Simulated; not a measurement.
{"formula": "La3AsS6", "space_group": "Cmc2_1", "property": "Raman spectrum", "method": {"name": "harmonic modes at Γ, from force constants by displacements in r²SCAN+rVV10, and Born charges and Raman tensors by perturbation theory in r²SCAN, with Placzek's formula for a powder's areas at 532 nm and 300 K, off resonance", "program": "The DFT code, with our own scripts for the modes, their symmetries and their areas", "known_error": "In our tests on 40 insulators, half of 110 measured Raman lines were met within 1.4%, and nine in ten within 7%; the line of largest area was the one that is measured strongest in 8 of 10 crystals (whose spectra we took from memory), and no efficiency was set against a measured one."}, "notes": ["Strongest means of largest area. Widths aren't calculated, and a narrow line may stand taller.", "Only a few kinds of bond are examined in naming a mode's motion, so it may also stretch others.", "Stability away from Γ wasn't calculated.", "The remaining notes are on the crystal's structure and ground state.", "The gap in r²SCAN+rVV10 is typically 20 to 30% too narrow, by our tests."], "caution": "Some of these results are doubtful; see the notes after them.", "structure": {"cell": {"a": 11.015, "b": 13.647, "c": 7.196}, "sites": [["La", "4a", 0, 0.103, 0], ["La", "8b", 0.1879, 0.3976, 0.0655], ["As", "4a", 0, 0.3217, 0.6349], ["S", "4a", 0, 0.2792, 0.2089], ["S", "4a", 0, 0.4722, 0.7977], ["S", "8b", 0.1586, 0.2445, 0.7728], ["S", "8b", 0.1621, 0.0202, 0.2825]], "relaxed_in": "r²SCAN+rVV10", "starting_structure": "a calculated one from the Alexandria database"}, "values": {"lines_allowed_by_symmetry": 57, "strongest_line_cm-1": 195, "strongest_line_percent_of_area": 18, "strongest_line_efficiency_1e-9_per_cm_per_sr": 1600, "total_efficiency_1e-9_per_cm_per_sr": 8800, "lines": [{"frequency_cm-1": 28, "symmetry": "A2", "area_percent_of_strongest": null, "kinetic_energy_and_motion": "As 47%, S 39%"}, {"frequency_cm-1": 58, "symmetry": "A1", "area_percent_of_strongest": 24, "kinetic_energy_and_motion": "As 46%, S 34%, La 20%"}, {"frequency_cm-1": 58, "symmetry": "B1", "area_percent_of_strongest": 4, "kinetic_energy_and_motion": "La 50%, As 26%, S 24%"}, {"frequency_cm-1": 63, "symmetry": "A2", "area_percent_of_strongest": 4, "kinetic_energy_and_motion": "La 77%, S 22%"}, {"frequency_cm-1": 64, "symmetry": "B1", "area_percent_of_strongest": 2, "kinetic_energy_and_motion": "La 77%"}, {"frequency_cm-1": 75, "symmetry": "A1", "area_percent_of_strongest": 4, "kinetic_energy_and_motion": "La 77%, S 18%"}, {"frequency_cm-1": 78, "symmetry": "B2", "area_percent_of_strongest": 1, "kinetic_energy_and_motion": "La 75%, S 17%"}, {"frequency_cm-1": 80, "symmetry": "A1", "area_percent_of_strongest": 4, "kinetic_energy_and_motion": "La 85%"}, {"frequency_cm-1": 83, "symmetry": "A2", "area_percent_of_strongest": "<1", "kinetic_energy_and_motion": "La 87%"}, {"frequency_cm-1": 87, "symmetry": "B2", "area_percent_of_strongest": "<1", "kinetic_energy_and_motion": "La 72%"}, {"frequency_cm-1": 91, "symmetry": "B2", "area_percent_of_strongest": 1, "kinetic_energy_and_motion": "La 46%, As 31%, S 23%"}, {"frequency_cm-1": 93, "symmetry": "B1", "area_percent_of_strongest": 2, "kinetic_energy_and_motion": "La 60%, S 23%, As 17%"}, {"frequency_cm-1": 98, "symmetry": "A2", "area_percent_of_strongest": 1, "kinetic_energy_and_motion": "La 90%"}, {"frequency_cm-1": 103, "symmetry": "A1", "area_percent_of_strongest": 46, "kinetic_energy_and_motion": "La 44%, As 33%, S 24%"}, {"frequency_cm-1": 104, "symmetry": "A2", "area_percent_of_strongest": 1, "kinetic_energy_and_motion": "La 80%"}, {"frequency_cm-1": 107, "symmetry": "B2", "area_percent_of_strongest": "<1", "kinetic_energy_and_motion": "La 41%, As 32%, S 27%"}, {"frequency_cm-1": 117, "symmetry": "A1", "area_percent_of_strongest": 1, "kinetic_energy_and_motion": "La 61%, S 21%, As 18%"}, {"frequency_cm-1": 124, "symmetry": "B2", "area_percent_of_strongest": "<1", "kinetic_energy_and_motion": "La 62%, S 19%, As 19%"}, {"frequency_cm-1": 137, "symmetry": "B1", "area_percent_of_strongest": 4, "kinetic_energy_and_motion": "La 78%, S 22%"}, {"frequency_cm-1": 141, "symmetry": "A1", "area_percent_of_strongest": 16, "kinetic_energy_and_motion": "La 60%, S 36%"}, {"frequency_cm-1": 148, "symmetry": "B1", "area_percent_of_strongest": 1, "kinetic_energy_and_motion": "S 92%; turns AsS₃ groups"}, {"frequency_cm-1": 150, "symmetry": "A2", "area_percent_of_strongest": "<1", "kinetic_energy_and_motion": "S 88%; turns AsS₃ groups"}, {"frequency_cm-1": 164, "symmetry": "B2", "area_percent_of_strongest": "<1", "kinetic_energy_and_motion": "La 65%, As 20%"}, {"frequency_cm-1": 168, "symmetry": "A1", "area_percent_of_strongest": 61, "kinetic_energy_and_motion": "S 86%; stretches La–S"}, {"frequency_cm-1": 173, "symmetry": "B2", "area_percent_of_strongest": "<1", "kinetic_energy_and_motion": "S 78%, La 18%; stretches La–S"}, {"frequency_cm-1": 177, "symmetry": "B1", "area_percent_of_strongest": 10, "kinetic_energy_and_motion": "S 88%; stretches La–S"}, {"frequency_cm-1": 181, "symmetry": "A2", "area_percent_of_strongest": "<1", "kinetic_energy_and_motion": "S 90%; stretches La–S"}, {"frequency_cm-1": 182, "symmetry": "A1", "area_percent_of_strongest": 20, "kinetic_energy_and_motion": "S 90%; stretches La–S"}, {"frequency_cm-1": 191, "symmetry": "B2", "area_percent_of_strongest": 15, "kinetic_energy_and_motion": "S 75%, La 22%; stretches La–S"}, {"frequency_cm-1": 192, "symmetry": "B1", "area_percent_of_strongest": 12, "kinetic_energy_and_motion": "S 81%, La 18%; stretches La–S"}, {"frequency_cm-1": 195, "symmetry": "A1", "area_percent_of_strongest": 100, "kinetic_energy_and_motion": "S 81%, La 16%; stretches La–S"}, {"frequency_cm-1": 197, "symmetry": "A1", "area_percent_of_strongest": 45, "kinetic_energy_and_motion": "S 68%, La 30%; stretches La–S"}, {"frequency_cm-1": 199, "symmetry": "A2", "area_percent_of_strongest": 3, "kinetic_energy_and_motion": "S 89%; stretches La–S"}, {"frequency_cm-1": 201, "symmetry": "A2", "area_percent_of_strongest": "<1", "kinetic_energy_and_motion": "S 82%, La 16%; stretches La–S"}, {"frequency_cm-1": 202, "symmetry": "B1", "area_percent_of_strongest": 5, "kinetic_energy_and_motion": "S 94%; stretches La–S"}, {"frequency_cm-1": 205, "symmetry": "B2", "area_percent_of_strongest": 9, "kinetic_energy_and_motion": "S 86%; stretches La–S"}, {"frequency_cm-1": 216, "symmetry": "B1", "area_percent_of_strongest": 7, "kinetic_energy_and_motion": "S 84%, La 16%; stretches La–S"}, {"frequency_cm-1": 217, "symmetry": "A2", "area_percent_of_strongest": "<1", "kinetic_energy_and_motion": "S 98%; stretches La–S"}, {"frequency_cm-1": 218, "symmetry": "B2", "area_percent_of_strongest": 4, "kinetic_energy_and_motion": "S 89%; stretches La–S"}, {"frequency_cm-1": 222, "symmetry": "B1", "area_percent_of_strongest": 8, "kinetic_energy_and_motion": "S 88%; stretches La–S"}, {"frequency_cm-1": 224, "symmetry": "A1", "area_percent_of_strongest": 11, "kinetic_energy_and_motion": "S 88%; stretches La–S"}, {"frequency_cm-1": 229, "symmetry": "A1", "area_percent_of_strongest": 10, "kinetic_energy_and_motion": "S 84%; stretches La–S"}, {"frequency_cm-1": 236, "symmetry": "B2", "area_percent_of_strongest": 9, "kinetic_energy_and_motion": "S 92%; stretches La–S"}, {"frequency_cm-1": 238, "symmetry": "A2", "area_percent_of_strongest": 11, "kinetic_energy_and_motion": "S 90%; bends AsS₃ groups"}, {"frequency_cm-1": 244, "symmetry": "B2", "area_percent_of_strongest": 5, "kinetic_energy_and_motion": "S 91%; stretches La–S"}, {"frequency_cm-1": 257, "symmetry": "A1", "area_percent_of_strongest": 15, "kinetic_energy_and_motion": "S 84%; bends AsS₃ groups"}, {"frequency_cm-1": 264, "symmetry": "B2", "area_percent_of_strongest": 3, "kinetic_energy_and_motion": "S 94%; stretches La–S"}, {"frequency_cm-1": 270, "symmetry": "A1", "area_percent_of_strongest": 12, "kinetic_energy_and_motion": "S 79%"}, {"frequency_cm-1": 271, "symmetry": "A2", "area_percent_of_strongest": 15, "kinetic_energy_and_motion": "S 97%; stretches La–S"}, {"frequency_cm-1": 274, "symmetry": "B1", "area_percent_of_strongest": 2, "kinetic_energy_and_motion": "S 88%; stretches La–S"}, {"frequency_cm-1": 282, "symmetry": "B2", "area_percent_of_strongest": 2, "kinetic_energy_and_motion": "S 77%, As 19%; stretches As–S antisymmetrically"}, {"frequency_cm-1": 294, "symmetry": "B2", "area_percent_of_strongest": "<1", "kinetic_energy_and_motion": "S 94%; stretches La–S"}, {"frequency_cm-1": 297, "symmetry": "A1", "area_percent_of_strongest": 7, "kinetic_energy_and_motion": "S 86%"}, {"frequency_cm-1": 322, "symmetry": "B1", "area_percent_of_strongest": 1, "kinetic_energy_and_motion": "S 73%, As 26%; stretches As–S antisymmetrically"}, {"frequency_cm-1": 336, "symmetry": "A2", "area_percent_of_strongest": 2, "kinetic_energy_and_motion": "S 72%, As 27%; stretches As–S antisymmetrically"}, {"frequency_cm-1": 356, "symmetry": "B2", "area_percent_of_strongest": 9, "kinetic_energy_and_motion": "S 83%, As 17%; stretches As–S"}, {"frequency_cm-1": 356, "symmetry": "A1", "area_percent_of_strongest": 30, "kinetic_energy_and_motion": "S 81%, As 19%; stretches As–S"}], "optical_modes_by_where_symmetry_allows_them": {"Raman": "13A2", "Raman and infrared": "16A1 + 12B1 + 16B2"}, "mean_electronic_permittivity": 6.13}, "ground_state": {"method": "r²SCAN+rVV10", "program": "dft", "energy_above_hull_meV_per_atom": 69, "magnetic_order": "none"}, "notes_on_the_results": {"notes": ["Its lines under 50 cm⁻¹ aren't counted among the strongest, in the shares or in the efficiencies. They lie close to the laser's own line, and their areas go nearly as the inverse square of an unsure frequency. As calculated, and in percent of the strongest line above 50 cm⁻¹, the area is under 1 at 28 cm⁻¹.", "A spectrum might not resolve the strongest and the line at 196.6 cm⁻¹. As one line, they would have an efficiency of 2260 × 10⁻⁹ per cm and steradian, but only vibrations that symmetry makes equal count as one line here.", "In the vibration at 195 cm⁻¹, with the largest move of an atom taken as 0.1 Å, the first-order changes of length include +0.01 to +0.03 Å for As–S (2.27 to 2.36 Å long, and changing most at 2.36) and −0.07 to +0.08 Å for La–S (2.82 to 3.20 Å long, and changing most at 3.07).", "For the three strongest lines above 50 cm⁻¹, the sites with at least 15% of the kinetic energy are: S1 (29%), S3 (28%) and S4 (23%) in the A1 line at 195 cm⁻¹; S4 (34%) and S3 (28%) in the A1 line at 168 cm⁻¹; La2 (41%) and As (33%) in the A1 line at 103 cm⁻¹. An element's sites are numbered in the structure's order.", "With a least direct gap of only 2.24 eV in r²SCAN+rVV10, the Raman strengths are rough, and in our test a gap of 1.2 eV gave ZnO the wrong strongest line. They grow fast as a gap narrows, so any error in the gap shows in them, and a laser of 2.33 eV that is near the real gap, or above it, gives other strengths, by resonance.", "Polar modes are given at their transverse frequencies, with only the Raman area that is scattered within about 15 cm⁻¹ of those. Their longitudinal and oblique waves scatter at other frequencies, up to 366 cm⁻¹, and are left out of the lines, the total and the shares."]}, "run_times": {"this_property": ["r²SCAN+rVV10 finite-difference Γ-point phonons with their ground state (20 atoms, 36 k-points): 14 s on one H100 GPU.", "r²SCAN DFPT permittivity and Born charges with their ground state (20 atoms, 36 k-points, further k-points of its own for the field's response): 2.6 min on 4 vCPUs (Intel Xeon Platinum 8488C).", "r²SCAN DFPT Raman tensors and χ⁽²⁾ with their ground state (20 atoms, 36 k-points, further k-points of its own for the field's response): 4.0 min on 16 vCPUs (Intel Xeon).", "Together these used 74 vCPU-minutes and 14 s of an H100."]}}